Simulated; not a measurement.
{"formula": "TiTaCo2", "space_group": "P4/mmm", "property": "magnetic ordering temperature, exchange couplings and magnons", "method": {"name": "r²SCAN linear response, with a classical Monte Carlo", "program": "The DFT code and UppASD 6.0.2"}, "notes": ["The spins are turned slightly, with all the electrons free to relax, and the energy is mapped on E = −Σ J e·e over pairs of unit vectors, so a positive J favours parallel spins.", "The Curie–Weiss temperature is much rougher than an ordering temperature, and can have the wrong sign where couplings compete.", "A coupling's neighbours are the number of such pairs that an atom of its first site has, on average.", "The values leave out spin–orbit coupling.", "The remaining notes are on the crystal's structure and ground state.", "r²SCAN puts the magnetic metals Cr, Fe and Co too low in energy beside many of their compounds, so one that has been made can seem unstable, most of all where that element is among its competing phases.", "r²SCAN can give a metal moments that are too large, or that the real one lacks, and can choose the wrong order."], "caution": "Some of these results are doubtful; see the notes after them.", "structure": {"cell": {"a": 3.026, "c": 6.075}, "sites": [["Ti", "1a", 0, 0, 0], ["Ta", "1b", 0, 0, 0.5], ["Co", "2h", 0.5, 0.5, 0.2418]], "relaxed_in": "r²SCAN", "starting_structure": "a calculated one from the Alexandria database"}, "values": {"curie_temperature_K": 433, "mean_field_temperature_K": 525, "curie_weiss_temperature_K": 525, "model_keeps_the_order": true, "magnon_bandwidth_meV": 329, "spin_wave_stiffness_meV_Å2": 513, "exchange_stiffness_pJ_per_m": 10, "mean_spins_with_what_they_induce_μB": {"Co": 1.42}, "chief_couplings": [{"pair": "Co–Co", "distance_Å": 2.94, "neighbours": 1, "J_meV": 25.0}, {"pair": "Co–Co", "distance_Å": 3.03, "neighbours": 4, "J_meV": 14.0}, {"pair": "Co–Co", "distance_Å": 3.14, "neighbours": 1, "J_meV": 4.7}, {"pair": "Co–Co", "distance_Å": 4.22, "neighbours": 4, "J_meV": -1.0}, {"pair": "Co–Co", "distance_Å": 4.36, "neighbours": 4, "J_meV": 7.2}, {"pair": "Co–Co", "distance_Å": 5.31, "neighbours": 4, "J_meV": 3.2}, {"pair": "Co–Co", "distance_Å": 9.01, "neighbours": 1, "J_meV": -2.6}]}, "ground_state": {"method": "r²SCAN", "program": "dft", "energy_above_hull_meV_per_atom": 9, "magnetic_order": "ferromagnetic"}, "notes_on_the_results": {"notes": ["In this calculation it is a metal. The moments on Ti (0.24 μB) and Ta (0.16 μB) count as induced, and not as spins. Induced moments are by Hirshfeld's partitioning.", "All of one atom's couplings add up to: Co +136 meV. The model fades them out between 12 and 24 Å, and each sum is of the faded ones, though the chief couplings are given whole.", "In the model this order is stable against every small turn, so no spiral, canting or other order lies lower.", "The magnons are from linear spin-wave theory without anisotropy. The higher magnons would be broadened by the electrons' spin flips.", "The response is on a k-mesh of 1,600 points, with a smearing of 0.1 eV.", "A metal's distant couplings converge slowly. In our test on 142 metals of up to 16 atoms, by the force theorem, a k-mesh 1.5 times as fine, with the couplings faded out by 36 Å, changed the mean-field temperature by a median 1%. It changed those stiffnesses and magnon speeds that we would give as values by a median 3%, and one in ten by over 14%, and it reversed the order's stability against small turns in 9 of the metals."]}, "run_times": {"this_property": ["r²SCAN single point (4 atoms, 294 k-points, spin-polarised, light settings): 5 s on 4 vCPUs (AMD EPYC).", "r²SCAN single point with exchange couplings (4 atoms, 1,600 k-points, spin-polarised): 5.8 min on 4 vCPUs (Intel Xeon).", "UppASD, classical Heisenberg Monte Carlo temperature scan with the model's ground state and spin waves (2 spins and 2,102 couplings per cell, supercells of some thousands of spins): 7.5 min on 4 vCPUs (AMD EPYC).", "Together these used 53 vCPU-minutes."]}}